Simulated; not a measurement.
{"formula": "Ra2CrNpO6", "space_group": "Fm-3m", "property": "band gap", "method": {"name": "HSE06, without phonons or spin–orbit coupling", "program": "dft", "known_error": "We have no test on such magnets, and in our tests on four magnetic dioxides of actinides HSE06 missed the measured gap by 0.3 eV on average."}, "notes": ["Whether the gap is direct is judged in the zone of the magnetic cell, which is twice as large as the crystal's primitive cell and folds its bands.", "Excitations within a partly filled d shell can absorb light far below this gap.", "Spin–orbit coupling, which is left out, splits a partly filled f shell, and may change this gap markedly.", "The remaining notes are on the crystal's structure and ground state.", "Nearly all the compounds of Ra from which the hull is built are copies of like elements' compounds, so a missing competing phase is likelier than usual.", "A partly filled 5f shell has several states in r²SCAN, and a calculation can end in one that is up to 0.1 eV per atom above the lowest, with another gap and another ranking of the magnetic orders.", "The ground state's moments on neptunium are the spins alone, without the orbital moments that spin–orbit coupling brings. The real moments on neptunium, and their order, may be quite different, or they may vanish.", "r²SCAN puts the filled 5f levels of neptunium too high and the empty ones too low, so the real gap may be much wider than r²SCAN's, as it was by 1.5 to 2 eV in our tests of three dioxides.", "r²SCAN+U can choose the wrong magnetic order, or give one to a crystal that really has none."], "caution": "The crystal's structure or ground state is in some doubt; see the notes after the results.", "structure": {"cell": {"a": 8.399}, "sites": [["Ra", "8c", 0.25, 0.25, 0.25], ["Cr", "4a", 0, 0, 0], ["Np", "4b", 0.5, 0.5, 0.5], ["O", "24e", 0.2434, 0, 0]], "relaxed_in": "r²SCAN+U (U = 1 eV on Cr)", "starting_structure": "a guess, made by putting other elements into another crystal's structure, with its cell estimated from like compounds, by learned potentials and a fit to DFT's volumes"}, "values": {"band_gap_eV": 3.03, "gap_type": "indirect", "least_direct_gap_eV": 3.07, "band_gap_with_spin_orbit_eV": null, "sizes_of_the_largest_moments_within_atomic_spheres_μB": {"Cr": 2.49, "Np": 1.82}}, "ground_state": {"method": "r²SCAN+U", "program": "dft", "energy_above_hull_meV_per_atom": 0, "band_gap_eV": 1.04, "band_gap_with_spin_orbit_eV": 0.78, "magnetic_order": "antiferromagnetic"}, "notes_on_the_results": {"notes": ["HSE06 with spin–orbit coupling isn't set up here for magnets. The change that the coupling makes in r²SCAN+U would leave a gap of 2.77 eV, but what it does to this partly filled shell there needn't hold in HSE06.", "The remaining notes are on the crystal's structure and ground state.", "A distortion to a lower symmetry strains the crystal by up to 0.9% and shifts atoms by up to 0.03 Å, which is averaged out in the structure that is given."]}, "run_times": {"this_property": ["HSE06 single point with band energies, with its SCF unconverged, 3 runs (20 atoms, 24 k-points, bands at 3 k-points, spin-polarised): 95 s to 3.7 min each on 32 vCPUs (Intel Xeon), summing to 7.5 min.", "HSE06 single point with band energies (20 atoms, 24 k-points, bands at 3 k-points, spin-polarised): 11 min on 32 vCPUs (Intel Xeon).", "PBEsol+U single point, 2 runs (20 atoms, 15 k-points, spin-polarised): 42 to 90 s each on 4 vCPUs (Intel Xeon).", "PBEsol+U search for the lowest filling of the orbitals (20 atoms, 15 k-points, spin-polarised, light settings): 7.2 min on 4 vCPUs (Intel Xeon).", "Together these used 11 vCPU-hours."]}}